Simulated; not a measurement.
{"formula": "Ni7Rh3", "space_group": "C2/m", "property": "magnetic ground state among collinear orders", "method": {"name": "r²SCAN", "program": "dft", "known_error": "On metals of V to Ni other than oxides and halides in our tests, it told rightly whether a magnet has a net moment or is an antiferromagnet in 82 of 96, made strong magnets' net moments 14% too large on average, and gave moments to 13 of 22 that have no magnetic order. Its competing phases and elements may have used any of our builds. Put on one zero, their energies agreed within 0.13 meV per atom in nine of ten, but about one magnetic run in fifty ended in another state."}, "notes": ["The moments are spins alone, and a site's is that within a sphere whose radius is about 0.4 of its atom's shortest bond.", "A label such as Ni1 counts that element's sites, in the structure's order.", "Moments that are too large can reverse the polarisation's sign, as they do in iron.", "In our tests r²SCAN made most magnetic metals' net moments too large, a few by over half. A weak moment can be several times too large, and even a large one may not be real."], "caution": "Some of these results are doubtful; see the notes after them.", "structure": {"cell": {"a": 12.978, "b": 3.612, "c": 5.101, "beta": 101.34}, "sites": [["Ni", "2a", 0, 0, 0], ["Ni", "4i", 0.1996, 0, 0.5976], ["Ni", "4i", 0.4014, 0, 0.1992], ["Ni", "4i", 0.402, 0, 0.7003], ["Rh", "2c", 0, 0, 0.5], ["Rh", "4i", 0.1987, 0, 0.1068]], "relaxed_in": "r²SCAN", "starting_structure": "a calculated one from the Alexandria database"}, "values": {"magnetic_order": "ferromagnetic", "kind_of_order_is_decided_in_this_method": true, "net_moment_μB_per_formula_unit": 8.79, "magnetisation_T": 0.87, "site_moments_μB": {"Ni1": 0.97, "Ni2": 0.96, "Ni3": 0.96, "Ni4": 0.96, "Rh1": 0.87, "Rh2": 0.89}, "spin_polarisation_at_fermi_level_percent": -65, "list_of_orders": [{"order": "parallel spins", "energy_meV_per_magnetic_atom": 0}, {"order": "no moments", "energy_meV_per_magnetic_atom": 89}]}, "ground_state": {"method": "r²SCAN", "program": "dft", "energy_above_hull_meV_per_atom": 16}, "notes_on_the_results": {"notes": ["By their coarse meshes of k-points, the list's energies can be several meV off.", "The polarisation is averaged over about 0.1 eV, and is negative since it favours the minority spin.", "This is the lowest state found from 13 collinear starts. The list's distances and energies, per Ni or Rh atom, are from rougher runs with fewer k-points, on the structure relaxed from parallel spins. With the two compared states relaxed and with the full k-points, the best other state lies 84 meV per Ni or Rh atom higher.", "The ground state leaves out spin–orbit coupling, which is strong on Rh, and can change or remove the moments, and with them the order and any gap."]}}